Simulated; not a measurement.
{"formula": "Mg10TiSnO8(BO3)4", "space_group": "C2/m", "property": "spin–orbit splittings at the band edges", "method": {"name": "r²SCAN with spin–orbit coupling", "program": "dft", "known_error": "In our tests on 11 semiconductors with no atom heavier than tellurium, r²SCAN's split-off energies were typically 5% under the measured ones (in Carrier and Wei, arXiv:cond-mat/0403409), while its gaps are usually too narrow, and its spin splittings have had only one test against measurement (Sakano et al., arXiv:1205.3005)."}, "notes": ["The bands, and so the gap, were made self-consistent with spin–orbit coupling, with no atom moved.", "The crystal has an inversion, which with time reversal keeps every level twofold, so no band's spins are split.", "But for a few atoms, the crystal's cell is nearly 2 copies of a smaller one. The smaller cell's bands and phonon branches are folded into this one's zone, so a gap may be direct, or a state or mode lie at Γ, only by that folding.", "Coordinates of k are in the reciprocal axes of the conventional cell.", "The remaining notes are on the crystal's structure and ground state.", "In a wide-gap oxide of Ti, V, Nb, Ta, Mo or W, the gap in r²SCAN is typically 0 to 15% below the measured edge of absorption, by our tests."], "structure": {"cell": {"a": 18.596, "b": 6.065, "c": 15.418, "beta": 126.89}, "sites": [["Mg", "4g", 0, 0.24, 0], ["Mg", "4h", 0, 0.2482, 0.5], ["Mg", "4i", 0.0601, 0, 0.3823], ["Mg", "4i", 0.1776, 0, 0.1192], ["Mg", "4i", 0.2426, 0, 0.9977], ["Mg", "4i", 0.2465, 0, 0.4993], ["Mg", "8j", 0.1383, 0.2546, 0.7812], ["Mg", "8j", 0.1416, 0.2476, 0.2831], ["Ti", "4i", 0.4371, 0, 0.6134], ["Sn", "4i", 0.3222, 0, 0.8841], ["B", "4i", 0.0394, 0, 0.8577], ["B", "4i", 0.1799, 0, 0.637], ["B", "4i", 0.3159, 0, 0.3596], ["B", "4i", 0.4553, 0, 0.1404], ["O", "4i", 0.0468, 0, 0.2386], ["O", "4i", 0.0528, 0, 0.9561], ["O", "4i", 0.0941, 0, 0.5421], ["O", "4i", 0.1117, 0, 0.8532], ["O", "4i", 0.1896, 0, 0.7346], ["O", "4i", 0.2409, 0, 0.3578], ["O", "4i", 0.2562, 0, 0.6422], ["O", "4i", 0.3081, 0, 0.2651], ["O", "4i", 0.3814, 0, 0.1395], ["O", "4i", 0.4026, 0, 0.4586], ["O", "4i", 0.4481, 0, 0.0451], ["O", "4i", 0.4589, 0, 0.7615], ["O", "8j", 0.0163, 0.2679, 0.6426], ["O", "8j", 0.1228, 0.2539, 0.1439], ["O", "8j", 0.1532, 0.2641, 0.4244], ["O", "8j", 0.2321, 0.257, 0.0776]], "relaxed_in": "r²SCAN", "starting_structure": "a calculated one from the Materials Project"}, "values": {"r²SCAN_gap_without_the_coupling_eV": 3.85, "r²SCAN_gap_with_the_coupling_eV": 3.85, "valence_top_at": "near k = (0, 0.08, 0.46)", "conduction_bottom_at": "zone-boundary point k = (1, 0, −0.5)", "valence_spin_splitting_meV": 0, "valence_spin_splitting_coefficient_α_eV_Å": 0, "conduction_spin_splitting_meV": 0, "conduction_spin_splitting_coefficient_α_eV_Å": 0}, "ground_state": {"method": "r²SCAN", "program": "dft", "energy_above_hull_meV_per_atom": 0, "magnetic_order": "none"}, "notes_on_the_results": {"notes": ["Without the coupling, neither edge is a threefold level that lies clear of the other bands, so no split-off energy is given.", "The remaining notes are on the crystal's structure and ground state.", "The crystal's relaxation began in space group P-1 with 72 atoms in the primitive cell, and ended within 0.03 Å of the higher symmetry of space group C2/m."]}, "run_times": {"this_property": ["r²SCAN+SOC single point with band energies (72 atoms, 16 k-points, with a search for the band edges over many further k-points): 61 s on 16 vCPUs (AMD EPYC)."]}}